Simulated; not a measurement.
{"material": "Pmmn Ag₃Sn(100) on Fddd TiGe₂(111)", "family": "joints between two conductors", "design": {"substrate": "TiGe2", "film": "Ag3Sn", "fit": 1}, "method": "One abrupt interface between two stoichiometric slabs in vacuum, at 0 K, with the film strained to the substrate. Indices are on the axes of each space group's standard setting. Each crystal was relaxed beforehand in r²SCAN+rVV10 in VASP. The learned potential PET-MAD ranked its faces and endings, and with D3 chose the arrangement, and but for magnetic metals and some other magnets set the film's thinning and inner displacements and each slab's far face, which DFT holds as they are. r²SCAN+rVV10 in our DFT code (PAW, 480 eV, dipole correction) relaxed up to 6 Å on each side of the interface, and the same atoms of each slab alone, for up to three pairs of endings. The values are those of the pair with the highest work of separation less the cost of its two cuts, which is the potential's less what the bare slabs gain in DFT.", "check_against_measurements": {"summary": "The works were compared with published values for 30 pairs. The 6 pairs of solid elements, whose values rest on estimated surface energies, were 0.27 J/m² off (root mean square), but the 24 of a metal on a carbide, nitride or boride, mostly measured as liquid drops and then raised by 28% (the median by which the solid metals' calculated surface energies exceed their liquids' measured surface tensions), were 1.3 J/m² too high on average, and their differences hardly beat predicting none (1.15 against 1.26 J/m²). The work functions of 41 faces, nearly all of elements, were 0.31 eV off, and 0.11 eV too low on average. Works between other compounds, and the distance, are unchecked. About a fifth of the library was added after this comparison: most of its magnets, ordered alloys and semimetals, every crystal of over 24 atoms, and those with Pr, Nd or a noble gas.", "properties": {"work of separation": {"bar": "missed, with an error in a change of 1.18 J/m², against a bar of 0.45 and 1.44 for predicting no change", "least_change_taken_as_resolved": "1.45 J/m²"}, "contact potential": {"bar": "missed, with an error in a change of 0.41 eV, against a bar of 0.30 and 0.82 for predicting no change", "least_change_taken_as_resolved": "0.45 eV"}}}, "warnings": ["Nothing tests how far the two crystals would react in time, or whether this interface could be grown. Other faces, endings or oxygen contents can give very different values."], "caution": "Some of these results are doubtful; see the notes after them.", "substrate": {"formula": "TiGe2", "space_group": "Fddd", "lattice_lengths_A": [5.016, 8.589, 8.74], "face": "(111)", "cells_in_the_ending": 1, "outer_planes_before_relaxing": "Ge, Ge at 1.0 Å, Ti at 1.3 Å, Ti at 2.3 Å", "on_the_relaxed_bare_face": "each element's outermost atom lies at a depth of 0.0 Å for Ge and 1.1 Å for Ti", "bare_work_function_eV": 4.46}, "film": {"formula": "Ag3Sn", "space_group": "Pmmn", "lattice_lengths_A": [4.764, 6.022, 5.165], "face": "(100)", "cells_in_the_ending": 1, "outer_planes_before_relaxing": "Ag₃Sn, Ag₃Sn at 2.4 Å", "on_the_relaxed_bare_face": "each element's outermost atom lies at a depth of 0.0 Å for Sn and 0.1 Å for Ag", "note": "The lattice lengths are the unstrained crystal's, and the bare levels the strained film's.", "bare_work_function_eV": 4.52}, "fit": "3 cells of Ag₃Sn(100) on 4 of TiGe₂(111), with [010] along [01-1], in 97.0 Å² and 132 atoms; the film is strained by +2.7% and +1.2% in the plane and −1.8% along its normal", "values": {"work_of_separation_J_per_m2": 1.33, "shortest_distance_across_A": 2.52, "contact_potential_eV": 0.06}, "standard_errors": {}, "definitions": {"work_of_separation_J_per_m2": "The energy to part the interface into two relaxed slabs, with the film still strained.", "shortest_distance_across_A": "The shortest distance between an atom of the substrate and one of the film.", "contact_potential_eV": "The film's work function less the substrate's, on the bare faces that join."}, "search": ["the learned potential PET-MAD, with D3's dispersion, relaxed 32 placings, and has a work of separation of 1.45 J/m² for this one", "TiGe₂ ends, before relaxing and in one cell of its face, in Ge, Ge at 1.0 Å, Ti at 1.3 Å, Ti at 2.3 Å", "Ag₃Sn ends, before relaxing and in one cell of its face, in Ag₃Sn, Ag₃Sn at 2.4 Å"], "other_endings": [], "bonding": "shortest distance across 2.52 Å (Ag–Ge, the film's atom first); contacts within 1.17 times their covalent radii and 0.7 Å of both atoms' shortest: Ag–Ge 13.4 per nm² at 2.52–2.93 Å, Sn–Ge 3.1 per nm² at 2.73–2.80 Å, Ag–Ti 2.1 per nm² at 3.08–3.19 Å, Sn–Ti 1.0 per nm² at 3.33 Å", "structure": {"cell_A": [[-3.708, 4.877, 0.0], [-12.475, -9.754, 0.0], [0.0, 0.0, 35.84]], "symbols": "Ge Ge Ti Ti Ge Ge Ge Ge Ti Ti Ge Ge Ge Ge Ti Ti Ge Ge Ge Ge Ti Ti Ge Ge Ge Ge Ti Ti Ge Ge Ge Ge Ti Ti Ge Ge Ge Ge Ti Ti Ge Ge Ge Ge Ti Ti Ge Ge Ge Ge Ti Ti Ge Ge Ge Ge Ti Ti Ge Ge Ge Ge Ti Ti Ge Ge Ge Ge Ti Ti Ge Ge Ag Ag Ag Sn Ag Ag Ag Sn Ag Ag Ag Sn Ag Ag Ag Sn Ag Ag Ag Sn Ag Ag Ag Sn Ag Ag Ag Sn Ag Ag Ag Sn Ag Ag Ag Sn Ag Ag Ag Sn Ag Ag Ag Sn Ag Ag Ag Sn Ag Ag Ag Sn Ag Ag Ag Sn Ag Ag Ag Sn", "substrate_atoms": 72, "positions_from_the_learned_potential_A": [[-9.91, -2.24, 6.73], [-8.48, -4.4, 7.37], [-7.37, -2.05, 7.79], [-9.82, -0.05, 8.68], [-9.83, -2.67, 9.18], [-7.37, -0.67, 9.98], [-7.35, -3.29, 10.33], [-9.86, -1.32, 11.34], [-9.87, -3.93, 11.63], [-7.4, -1.97, 12.57], [-7.45, -4.54, 12.94], [-9.97, -2.68, 13.9], [-8.67, -0.45, 14.28], [-7.51, -3.2, 15.23], [-6.14, -1.0, 15.3], [-9.95, -4.06, 16.52], [-9.67, -1.6, 17.27], [-7.42, -4.25, 17.59], [-4.94, -2.24, 6.73], [-7.21, 0.47, 7.37], [-6.1, 2.83, 7.79], [-4.84, -0.05, 8.68], [-4.85, -2.67, 9.18], [-2.4, -0.67, 9.98], [-6.08, 1.59, 10.33], [-4.89, -1.32, 11.34], [-8.6, 0.95, 11.63], [-6.1, 2.88, 12.59], [-6.19, 0.33, 12.97], [-4.97, -2.72, 13.86], [-3.66, -0.46, 14.24], [-6.16, 1.55, 15.52], [-4.98, 3.83, 15.46], [-8.76, 0.9, 16.46], [-3.96, -1.68, 16.88], [-7.24, -1.07, 17.56], [-3.68, 2.63, 6.73], [-2.24, 0.47, 7.37], [-13.6, -6.93, 7.79], [-16.05, -4.92, 8.68], [-3.59, 2.21, 9.18], [-13.61, -5.55, 9.98], [-13.58, -8.16, 10.33], [-3.62, 3.56, 11.34], [-3.63, 0.95, 11.63], [-13.64, -6.86, 12.6], [-1.22, 0.32, 12.97], [-3.75, 2.17, 13.9], [-14.92, -5.32, 14.28], [-13.66, -8.17, 15.36], [-12.48, -5.89, 15.39], [-3.7, 0.83, 16.46], [-2.72, 3.15, 16.87], [-1.28, 0.28, 17.65], [-11.18, -7.12, 6.73], [-13.45, -4.4, 7.37], [-12.34, -2.05, 7.79], [-11.08, -4.92, 8.68], [-11.09, -7.55, 9.18], [-8.63, -5.55, 9.98], [-12.32, -3.29, 10.33], [-11.12, -6.19, 11.34], [-14.84, -3.93, 11.63], [-12.37, -1.97, 12.59], [-12.44, -4.56, 12.94], [-11.24, -7.58, 13.89], [-9.99, -5.3, 14.24], [-12.44, -3.26, 15.24], [-7.57, -5.85, 15.34], [-14.92, -4.04, 16.55], [-10.2, -6.58, 16.94], [-12.4, -4.44, 17.55], [-4.27, -2.01, 28.85], [-7.26, -2.34, 28.85], [-9.06, 0.04, 28.84], [-6.11, 0.44, 29.11], [-8.88, -1.7, 26.55], [-5.88, -1.24, 26.56], [-7.67, 1.12, 26.56], [-6.98, -4.1, 26.56], [-4.24, -1.99, 24.21], [-7.22, -2.36, 24.21], [-9.08, 0.07, 24.21], [-6.09, 0.45, 24.21], [-8.76, -1.73, 21.82], [-5.78, -1.27, 21.84], [-7.64, 1.08, 21.83], [-6.94, -4.2, 21.9], [-4.05, -2.17, 19.46], [-6.95, -2.58, 19.64], [-8.93, -0.01, 19.53], [-5.82, 0.44, 19.37], [-8.43, -5.27, 28.85], [-11.42, -5.59, 28.85], [-13.22, -3.21, 28.84], [-10.26, -2.81, 29.11], [-13.04, -4.95, 26.55], [-10.03, -4.49, 26.56], [-11.82, -2.13, 26.56], [-11.14, -7.35, 26.56], [-8.4, -5.24, 24.21], [-11.38, -5.61, 24.21], [-13.24, -3.18, 24.21], [-10.25, -2.8, 24.21], [-13.07, -4.84, 21.9], [-10.08, -4.48, 21.95], [-11.98, -2.05, 21.87], [-11.21, -7.35, 21.94], [-8.68, -5.18, 19.63], [-11.47, -5.64, 19.68], [-13.44, -3.0, 19.44], [-10.51, -2.81, 19.56], [-12.59, -8.52, 28.85], [-3.1, 0.91, 28.85], [-4.9, 3.29, 28.84], [-14.42, -6.06, 29.11], [-4.72, 1.55, 26.55], [-1.72, 2.01, 26.56], [-3.51, 4.37, 26.56], [-2.83, -0.85, 26.56], [-12.56, -8.5, 24.21], [-3.06, 0.89, 24.21], [-4.92, 3.33, 24.21], [-14.41, -6.05, 24.21], [-4.64, 1.57, 21.9], [-1.72, 1.95, 21.87], [-3.57, 4.37, 21.84], [-2.82, -0.88, 21.84], [-12.51, -8.34, 19.56], [-3.01, 0.92, 19.51], [-4.89, 3.2, 19.52], [-14.4, -5.92, 19.46]], "relaxed_positions_A": [[-9.91, -2.24, 6.73], [-8.48, -4.4, 7.37], [-7.37, -2.05, 7.79], [-9.82, -0.05, 8.68], [-9.83, -2.67, 9.18], [-7.37, -0.67, 9.98], [-7.35, -3.29, 10.33], [-9.86, -1.32, 11.34], [-9.87, -3.93, 11.63], [-7.4, -1.96, 12.59], [-7.44, -4.54, 12.96], [-9.94, -2.65, 13.93], [-8.65, -0.41, 14.31], [-7.48, -3.17, 15.23], [-6.11, -0.95, 15.31], [-9.89, -4.06, 16.53], [-9.62, -1.58, 17.31], [-7.36, -4.24, 17.64], [-4.94, -2.24, 6.73], [-7.21, 0.47, 7.37], [-6.1, 2.83, 7.79], [-4.84, -0.05, 8.68], [-4.85, -2.67, 9.18], [-2.4, -0.67, 9.98], [-6.08, 1.59, 10.33], [-4.89, -1.32, 11.34], [-8.6, 0.95, 11.63], [-6.11, 2.9, 12.6], [-6.18, 0.34, 12.98], [-4.95, -2.71, 13.89], [-3.68, -0.43, 14.2], [-6.15, 1.58, 15.48], [-5.02, 3.86, 15.41], [-8.7, 0.92, 16.5], [-3.9, -1.65, 16.89], [-7.18, -1.21, 17.54], [-3.68, 2.63, 6.73], [-2.24, 0.47, 7.37], [-13.6, -6.93, 7.79], [-16.05, -4.92, 8.68], [-3.59, 2.21, 9.18], [-13.61, -5.55, 9.98], [-13.58, -8.16, 10.33], [-3.62, 3.56, 11.34], [-3.63, 0.95, 11.63], [-13.63, -6.85, 12.61], [-1.18, 0.33, 12.97], [-3.72, 2.19, 13.9], [-14.92, -5.3, 14.29], [-13.68, -8.12, 15.35], [-12.46, -5.87, 15.41], [-3.67, 0.84, 16.4], [-2.79, 3.18, 16.94], [-1.18, 0.3, 17.62], [-11.18, -7.12, 6.73], [-13.45, -4.4, 7.37], [-12.34, -2.05, 7.79], [-11.08, -4.92, 8.68], [-11.09, -7.55, 9.18], [-8.63, -5.55, 9.98], [-12.32, -3.29, 10.33], [-11.12, -6.19, 11.34], [-14.84, -3.93, 11.63], [-12.38, -1.96, 12.6], [-12.42, -4.55, 12.96], [-11.21, -7.56, 13.9], [-9.97, -5.27, 14.24], [-12.44, -3.21, 15.23], [-7.57, -5.81, 15.4], [-14.9, -4.0, 16.54], [-10.17, -6.55, 16.98], [-12.34, -4.39, 17.55], [-4.29, -2.03, 28.86], [-7.27, -2.35, 28.87], [-9.07, 0.03, 28.86], [-6.12, 0.43, 29.13], [-8.9, -1.71, 26.57], [-5.89, -1.25, 26.58], [-7.68, 1.11, 26.58], [-7.0, -4.11, 26.58], [-4.26, -2.01, 24.23], [-7.24, -2.37, 24.23], [-9.09, 0.06, 24.23], [-6.11, 0.44, 24.23], [-8.79, -1.74, 21.85], [-5.79, -1.3, 21.87], [-7.66, 1.05, 21.85], [-6.95, -4.22, 21.94], [-4.07, -2.19, 19.47], [-6.97, -2.59, 19.71], [-8.94, -0.03, 19.54], [-5.89, 0.41, 19.42], [-8.44, -5.28, 28.86], [-11.43, -5.6, 28.87], [-13.23, -3.22, 28.86], [-10.28, -2.82, 29.13], [-13.05, -4.96, 26.57], [-10.05, -4.5, 26.58], [-11.84, -2.14, 26.58], [-11.16, -7.36, 26.58], [-8.42, -5.26, 24.23], [-11.39, -5.62, 24.23], [-13.25, -3.19, 24.23], [-10.27, -2.81, 24.23], [-13.07, -4.85, 21.92], [-10.11, -4.5, 21.95], [-11.99, -2.06, 21.88], [-11.23, -7.37, 21.96], [-8.72, -5.21, 19.59], [-11.5, -5.7, 19.67], [-13.43, -3.05, 19.47], [-10.53, -2.83, 19.56], [-12.6, -8.53, 28.86], [-3.12, 0.9, 28.87], [-4.92, 3.28, 28.86], [-14.44, -6.07, 29.13], [-4.74, 1.54, 26.57], [-1.73, 2.0, 26.58], [-3.52, 4.36, 26.58], [-2.84, -0.86, 26.58], [-12.58, -8.51, 24.23], [-3.08, 0.88, 24.23], [-4.93, 3.31, 24.23], [-14.42, -6.06, 24.23], [-4.66, 1.55, 21.89], [-1.77, 1.92, 21.85], [-3.58, 4.35, 21.88], [-2.85, -0.89, 21.85], [-12.5, -8.41, 19.6], [-3.06, 0.89, 19.43], [-4.9, 3.21, 19.53], [-14.4, -5.95, 19.5]], "largest_force_eV_per_A": 0.019}, "notes_on_the_results": {"warnings": ["The joined cell has rearranged, moving an atom of Ge in TiGe₂ by 1.8 Å, and another search could end elsewhere."]}, "run_times": ["structure search with the learned potential PET-MAD and D3 (132 atoms): 176 s on 16 vCPUs (Intel Xeon).", "r²SCAN+rVV10 relaxation of a slab in our DFT code, 3 runs (60 to 132 atoms): 103 to 687 s each on 16 vCPUs (AMD EPYC, Intel Xeon).", "r²SCAN+rVV10 single point of a slab in our DFT code, 3 runs (60 to 132 atoms): 59 to 343 s each on 16 vCPUs (AMD EPYC, Intel Xeon)."]}